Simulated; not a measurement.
{"formula": "C14H15ClO2S", "space_group": "P-1", "property": "Bader charges", "method": {"name": "r²SCAN+rVV10, with Bader's analysis of the density", "program": "our DFT code", "known_error": "In our tests on over 100 crystals, our DFT code's and VASP's mean charges of an element differed by 0.01 e in the median, and by about 0.3 e at most, in perchlorates, where our DFT code's match a calculation with all the electrons."}, "notes": ["Sites are numbered by element in the order of the structure's list, and are given only where an element's atoms differ by 0.05 e or more.", "A Bader charge is not an oxidation state: in a salt it's usually smaller, and in an alloy it also counts how the atoms share the space.", "Our own script averages the atoms' charges, and gives any maximum of the density on a bond between two like atoms of a non-metal or metalloid to those atoms.", "The remaining notes are on the crystal's structure and ground state.", "In a crystal of molecules, the gap in r²SCAN+rVV10 was typically 35 to 45% narrower than by G₀W₀ in our tests."], "structure": {"cell": {"a": 6.262, "b": 8.873, "c": 11.757, "alpha": 74.26, "beta": 77.9, "gamma": 88.01}, "sites": [["C", "2i", 0.0077, 0.2597, 0.3849], ["C", "2i", 0.0261, 0.921, 0.8516], ["C", "2i", 0.0511, 0.4349, 0.3248], ["C", "2i", 0.0587, 0.9399, 0.1301], ["C", "2i", 0.0577, 0.2032, 0.8253], ["C", "2i", 0.09, 0.6856, 0.134], ["C", "2i", 0.123, 0.2301, 0.4911], ["C", "2i", 0.2384, 0.9269, 0.785], ["C", "2i", 0.2721, 0.2085, 0.7603], ["C", "2i", 0.2776, 0.7661, 0.068], ["C", "2i", 0.2794, 0.4708, 0.343], ["C", "2i", 0.3381, 0.3236, 0.4354], ["C", "2i", 0.3563, 0.0687, 0.7414], ["C", "2i", 0.481, 0.7178, -0.0002], ["H", "2i", 0.0264, 0.276, 0.5628], ["H", "2i", 0.0651, 0.1889, 0.1111], ["H", "2i", 0.0759, 0.4954, 0.6356], ["H", "2i", 0.0863, 0.192, 0.323], ["H", "2i", 0.1659, 0.7718, 0.5892], ["H", "2i", 0.1467, 0.1058, 0.5308], ["H", "2i", 0.2745, 0.576, 0.3747], ["H", "2i", 0.3114, 0.8201, 0.7693], ["H", "2i", 0.3688, 0.3161, 0.7268], ["H", "2i", 0.4011, 0.4936, 0.2581], ["H", "2i", 0.4146, 0.3527, 0.5024], ["H", "2i", 0.4011, 0.3283, 0.9432], ["H", "2i", 0.4428, 0.6265, 0.9605], ["H", "2i", 0.4545, 0.2543, 0.3888], ["H", "2i", 0.4442, 0.1816, 0.0723], ["O", "2i", 0.1833, 0.5441, 0.8454], ["O", "2i", 0.2623, 0.9206, 0.0664], ["S", "2i", 0.0469, 0.4828, 0.1643], ["Cl", "2i", 0.3773, 0.9301, 0.3408]], "relaxed_in": "r²SCAN+rVV10", "starting_structure": "a measured one from the Crystallography Open Database"}, "values": {"mean_charges_e": {"C": 0.06, "H": 0.04, "O": -1.24, "S": 1.36, "Cl": -0.27}, "charges_of_unlike_sites_e": {"C1": 0.0, "C2": 0.02, "C3": -0.12, "C4": 0.45, "C5": 0.0, "C6": -0.17, "C7": 0.02, "C8": 0.02, "C9": 0.04, "C10": 0.48, "C11": -0.01, "C12": 0.02, "C13": 0.04, "C14": -0.01, "H1": -0.01, "H2": 0.09, "H3": 0.03, "H4": 0.02, "H5": 0.02, "H6": 0.02, "H7": 0.01, "H8": 0.1, "H9": 0.08, "H10": 0.03, "H11": 0.0, "H12": 0.08, "H13": 0.08, "H14": 0.01, "H15": 0.06, "O1": -1.34, "O2": -1.15}, "mean_basin_volumes_Å3": {"C": 9.3, "H": 6.5, "O": 16.2, "S": 15.8, "Cl": 29.6}}, "ground_state": {"method": "r²SCAN+rVV10", "program": "our DFT code", "energy_above_hull_meV_per_atom": 193, "magnetic_order": "none"}, "run_times": {"this_property": ["Our DFT code, r²SCAN+rVV10 single point with Bader charges (66 atoms, 72 k-points): 24 s on 16 vCPUs (AMD EPYC)."]}}